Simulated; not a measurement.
{"formula": "SrCu4Al2", "space_group": "I4/mcm", "property": "relaxed structure and formation energy", "method": {"name": "r²SCAN", "program": "dft", "known_error": "On alloys and other crystals with few anions or none in our tests, it missed measured formation enthalpies by 0.05 eV per atom and volumes by 1.5% on average. Its competing phases and elements may have used any of our builds. Put on one zero, their energies agreed within 0.13 meV per atom in nine of ten, but about one magnetic run in fifty ended in another state."}, "notes": ["A learned potential took the relaxation's first steps, and DFT finished it. No distortion of lower symmetry was looked for, except any that an order of spins or orbitals brings, so the crystal may be unstable against one.", "The hull is built from a list of measured and predicted phases of these elements, in the same method. Most of those were relaxed by a learned potential and then loosely by DFT, which in a few left the potential's cell as it was.", "In our tests the cohesive energies of 22 transition metals missed by 0.4 eV per atom on average, and a compound carries its elements' errors in proportion.", "The states at the Fermi level are averaged over about 0.1 eV.", "The formation energy is relative to fcc Sr (ferromagnetic in r²SCAN, unlike the real metal; the moments lower that metal by about 8 meV per Sr atom), fcc Cu and fcc Al.", "Our list of phases has no other structure of this formula, so none was compared."], "structure": {"cell": {"a": 7.778, "c": 7.54}, "sites": [["Sr", "4a", 0, 0, 0.25], ["Cu", "16l", 0.1406, 0.6406, 0.1623], ["Al", "8h", 0.3466, 0.8466, 0]], "relaxed_in": "r²SCAN", "before_relaxation": {"source": "a calculated one from the Alexandria database", "space_group": "I4/mcm", "cell": {"a": 7.795, "c": 7.682}, "sites": [["Sr", "4a", 0, 0, 0.25], ["Cu", "16l", 0.1409, 0.6409, 0.1616], ["Al", "8h", 0.3462, 0.8462, 0]]}}, "values": {"formation_energy_eV_per_atom": -0.241, "energy_above_hull_meV_per_atom": 25, "cohesive_energy_eV_per_atom": 3.75, "band_gap_eV": 0.0, "states_at_fermi_level_per_eV_per_atom": 0.42, "unenhanced_sommerfeld_coefficient_mJ_per_K2_per_mol_of_atoms": 0.98, "density_g_per_cm3": 5.76, "volume_Å3_per_atom": 16.29, "magnetic_order": "none", "dimensions_of_bonding": 3, "is_polar": false, "nearest_neighbours_Å": {"Cu–Cu": 2.45, "Cu–Al": 2.55, "Sr–Cu": 3.07}, "neighbours": {"Sr": "8 Cu at 3.07 Å, 8 Al at 3.50 Å and 2 Sr at 3.77 Å", "Cu": "4 Cu (1 at 2.45, 2 at 2.56 and 1 at 2.75 Å), 4 Al (1 at 2.55, 1 at 2.58 and 2 at 2.60 Å) and 2 Sr at 3.07 Å", "Al": "8 Cu (2 at 2.55, 2 at 2.58 and 4 at 2.60 Å), 1 Al at 3.37 Å and 4 Sr at 3.50 Å"}, "lowest_mixture_of_other_formulas": [{"formula": "SrCu9Al4", "space_group": "I4/mcm", "share_of_atoms": 0.5, "formation_energy_eV_per_atom": -0.254, "structure_is_from": "Alexandria"}, {"formula": "SrCu2Al", "space_group": "R-3m", "share_of_atoms": 0.4, "formation_energy_eV_per_atom": -0.258, "structure_is_by_analogy": true}, {"formula": "SrCu7Al6", "space_group": "Cmcm", "share_of_atoms": 0.1, "formation_energy_eV_per_atom": -0.351, "structure_is_by_analogy": true}], "energy_above_that_mixture_meV_per_atom": 25}, "notes_on_the_results": {"notes": ["The relaxed crystal is itself among the listed phases, one from Alexandria.", "No lower state came from starting with parallel spins."]}, "run_times": {"relaxation_and_ground_state": ["The learned potential PET-MAD, first guess at the structure, which DFT may not use (14 atoms): 10 s on 4 vCPUs (Intel Xeon).", "r²SCAN single point, 5 runs (14 atoms): from 7 s (45 k-points, spin-polarised) to 29 s (8×8×8 k-mesh) on 4 vCPUs, summing to 89 s.", "r²SCAN relaxation, 2 runs (14 atoms): 36 s (192 k-points, 5 steps) and 49 s (8×8×8 k-mesh, 4 steps) on 4 vCPUs (Intel Xeon).", "r²SCAN single point with band energies (14 atoms, 192 k-points, bands at 94 k-points): 45 s on 4 vCPUs (Intel Xeon 6975P-C).", "Together these used 15 vCPU-minutes."]}}